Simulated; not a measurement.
{"formula": "Cs2PSe5", "space_group": "P-1", "property": "dielectric response", "method": {"name": "r²SCAN perturbation theory for the field, and r²SCAN+rVV10 finite displacements for the vibrations, at 0 K", "program": "dft", "known_error": "In our tests against measurements, in r²SCAN, electronic permittivities of main-group and closed-shell compounds were typically 4% too high (65 crystals), and static ones under 20 were 4% off (85, mostly measured at room temperature)."}, "notes": ["The indices and the reflectance, at normal incidence, hold well below the gap and above the vibrations, and the polarisability is by Clausius and Mossotti's relation. A single permittivity is a mean over directions, and the single index and the reflectance follow from the mean electronic permittivity. The principal indices are listed lowest first, and the birefringence is their spread.", "Tensors have x along a and y in the plane of a and b, and a Born tensor is that of the atom at its site's listed position, with a row for each direction of the field. An element's sites are numbered in the structure's order.", "The listed frequencies are harmonic, at Γ and transverse, with each degenerate set given once. Stability away from Γ wasn't calculated.", "The remaining notes are on the crystal's structure and ground state.", "The gap in r²SCAN+rVV10 is typically 20 to 30% too narrow, by our tests."], "structure": {"cell": {"a": 7.371, "b": 7.434, "c": 10.161, "alpha": 85.92, "beta": 88.45, "gamma": 86.04}, "sites": [["Cs", "2i", 0.1954, 0.3562, 0.361], ["Cs", "2i", 0.2176, 0.7789, 0.9676], ["P", "2i", 0.2514, 0.2886, 0.7799], ["Se", "2i", 0.0198, 0.1648, 0.7061], ["Se", "2i", 0.2708, 0.276, 0.9956], ["Se", "2i", 0.3069, 0.5421, 0.6732], ["Se", "2i", 0.4006, 0.8936, 0.4586], ["Se", "2i", 0.4897, 0.908, 0.2383]], "relaxed_in": "r²SCAN+rVV10", "starting_structure": "a calculated one from the Materials Project"}, "values": {"static_permittivity": 7.2, "electronic_permittivity": 4.6, "ionic_permittivity": 2.6, "refractive_index": 2.14, "principal_refractive_indices": [2.061, 2.114, 2.252], "birefringence": 0.191, "reflectance_below_the_gap": 0.132, "electronic_polarisability_Å3_per_formula_unit": 36.0, "static_permittivity_tensor": [[6.61, 0.23, -0.49], [0.23, 7.13, -0.18], [-0.49, -0.18, 7.86]], "electronic_permittivity_tensor": [[4.4, 0.07, -0.17], [0.07, 4.4, 0.18], [-0.17, 0.18, 4.98]], "born_charges_e": [{"site": "Cs1", "mean": 1.36, "tensor": [[1.37, -0.15, 0.11], [-0.1, 1.31, -0.03], [0.09, 0.02, 1.39]]}, {"site": "Cs2", "mean": 1.28, "tensor": [[1.22, 0.02, -0.13], [0, 1.3, 0.1], [-0.07, 0.04, 1.32]]}, {"site": "P", "mean": 2.36, "tensor": [[2.4, 0.44, 0.57], [0.08, 2.45, -0.59], [-0.01, 0.16, 2.23]]}, {"site": "Se1", "mean": -1.43, "tensor": [[-1.97, -0.61, -0.39], [-0.26, -1.29, 0.03], [-0.01, -0.11, -1.04]]}, {"site": "Se2", "mean": -1.69, "tensor": [[-1.17, 0.09, 0.1], [0.22, -1.18, -0.18], [0.23, -0.43, -2.74]]}, {"site": "Se3", "mean": -1.36, "tensor": [[-1.05, -0.15, -0.12], [-0.25, -1.9, 0.44], [0.04, 0.18, -1.11]]}, {"site": "Se4", "mean": -0.07, "tensor": [[-0.1, 0.26, 0.38], [0.07, 0.13, -0.05], [0.12, 0.01, -0.23]]}, {"site": "Se5", "mean": -0.45, "tensor": [[-0.7, 0.1, -0.53], [0.23, -0.82, 0.28], [-0.39, 0.13, 0.17]]}], "infrared_active_frequencies_cm-1": [22, 35, 43, 50, 56, 64, 64, 68, 76, 77, 84, 102, 108, 135, 144, 163, 227, 274, 353, 463, 470], "permittivity_that_each_adds": [0.35, 0.06, 0.12, 0.22, 0.37, 0.14, 0.17, 0.26, 0.13, 0.15, 0.16, 0.17, 0.01, 0.02, 0.02, 0.0, 0.01, 0.0, 0.09, 0.09, 0.08], "other_optical_frequencies_cm-1": [26, 30, 36, 42, 51, 52, 56, 64, 66, 71, 74, 81, 87, 108, 120, 139, 146, 164, 227, 236, 275, 352, 461, 470], "highest_polar_longitudinal_frequency_cm-1": 483}, "ground_state": {"method": "r²SCAN+rVV10", "program": "dft", "energy_above_hull_meV_per_atom": 1, "magnetic_order": "none"}, "notes_on_the_results": {"notes": ["Of the 2.60 that the ions add to the mean permittivity, 0.37 comes from the vibration at 56 cm⁻¹ (kinetic energy 75% Se and 22% Cs), 0.35 from that at 22 cm⁻¹ (61% Cs and 39% Se) and 0.26 from that at 68 cm⁻¹ (66% Se and 31% Cs). The polar vibrations' mean frequency, weighted by what each adds and taken over inverse squares, is 45 cm⁻¹.", "The lowest optical vibration's kinetic energy is 61% Cs and 39% Se, and the highest one's 84% P and 16% Se.", "The structure's symmetry forbids piezoelectricity."]}, "run_times": {"this_property": ["r²SCAN+rVV10 finite-difference Γ-point phonons with their ground state (16 atoms, 32 k-points): 12 min on 16 vCPUs (Intel Xeon).", "r²SCAN DFPT permittivity and Born charges with their ground state (16 atoms, 32 k-points, further k-points of its own for the field's response): 3.5 min on 16 vCPUs (Intel Xeon).", "Together these used 4.1 vCPU-hours."]}}